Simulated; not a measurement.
{"material": "amorphous SiO₂/largely crystalline HfO₂ with an oxide layer of 75% La and 25% Lu", "family": "dipole layers between amorphous silica and largely crystalline hafnia", "design": {"dopant": "Lu", "codopant": "La", "share": 75}, "added_cations_1e14_per_cm2": {"La": 5.44, "Lu": 1.81}, "method": "Learned potentials made this structure. NEP89 quenched the two films, and PET-MAD relaxed them, and then, with every mass set to 25 u, melted the middle of the stack at 5000 K, held it at 3200 K for 4.5 ps, cooled it to 1400 K in 9 ps and then to 100 K, and relaxed it. r²SCAN at 500 eV (PAW, Γ point, dipole correction) then relaxed it for up to 12 steps, towards 0.12 eV/Å. Atoms tagged 0 stayed where the potentials put them, and those tagged 2 moved as one body. The undoped stacks' and crystalline oxides' values were calculated beforehand in the DFT code, with the same PAW files. A threshold shift is the vacuum step of a blank, which is the same stack with a layer of HfO₂, less this stack's.", "check_against_measurements": "This method missed its check: for six elements, differences between mean shifts were 0.32 V off, where 0.25 was allowed and predicting no change gives 0.44. That supports a large change's direction, and not its size. The other quantities are unchecked. No measured shift was compared for Lu.", "limits": "There is no silicon channel, gate metal or fixed charge, and the layer was put at the interface by hand. The potentials have no explicit long-range electrostatics. PET-MAD's energies favour large dipoles more than r²SCAN's do, so it probably exaggerates differences between layers. The slab's free faces can set its gap. The melt's height is fixed by an assumed volume for each oxide, which the added thickness mostly repeats.", "note": "This is one small glass. Its step scatters from glass to glass by 0.6 to 1.2 V, depending on the layer, so only the mean of many is a prediction. A state's shares are as the DFT code divides it among the atoms, and another division would give other shares.", "zero_of_the_shifts": "The blank only adds HfO₂ to HfO₂, which should shift nothing, yet its vacuum step lies 0.26 ± 0.05 V from that of the stack with no layer, for an unknown cause. So the zero of these shifts is unsure by about that much, and those from the blank were mostly more negative than the measured ones.", "threshold_shift_of_all_cells_V": {"mean": -0.518, "standard_error": 0.065, "cells": 128, "mean_from_the_stack_with_no_layer": -0.254}, "r2SCAN": {"vacuum_step_hafnia_less_silica_eV": -0.317, "slab_gap_eV": 4.182, "highest_filled_state_shares": {"O": 0.96, "Si": 0.0, "Hf": 0.04, "La": 0.0, "Lu": 0.0}, "lowest_empty_state_shares": {"O": 0.34, "Si": 0.04, "Hf": 0.03, "La": 0.57, "Lu": 0.02}, "threshold_shift_V": -1.611, "largest_force_left_eV_per_angstrom": 0.101, "dopants": {"La": {"effective_coordination_number": 5.03, "oxygen_bond_angstrom": 2.388, "share_of_its_oxygens_on_Si": 0.35, "share_of_its_oxygens_on_Hf": 0.65}, "Lu": {"effective_coordination_number": 5.44, "oxygen_bond_angstrom": 2.217, "share_of_its_oxygens_on_Si": 0.38, "share_of_its_oxygens_on_Hf": 0.69}}, "Si_O_Si_bridges": 42, "oxygens_on_one_Si": 12, "O_O_bonds": 0}, "structure_from_the_learned_potentials": {"cell_angstrom": [10.5, 10.5, 29.0], "elements": "O O O O Si O O Si Si Si O O Si O O O O Si Si O O O O O Si Si O Si O O O O O Si Si Si O Si Si Si Si O O O O O O Si O O O O O O O O O O Si Si Si O O Si O O Si O O O Si O O O O O Hf O O Hf O O O O Hf O O O O O O O Hf O Hf O Hf O O Hf O O Hf Hf Hf Hf O Hf Hf O O Hf O O Hf O O O O O O Hf Hf O Hf O O O O O Hf Hf Hf O O Hf O Hf O O Hf O O O O La La O O O O Lu O Lu O La O La O O La La O O", "tags": "10110100000110001001000101100101011111111000110110010101111011101001000121111222212212211111221112221112111221121212212121112112121222221221122211111111111111111111", "positions_angstrom": [[2.672, 6.896, 10.004], [8.428, 9.501, 7.216], [1.129, 2.639, 9.437], [0.555, 8.372, 15.43], [6.46, 1.243, 5.74], [7.383, 6.993, 11.831], [7.334, 5.438, 5.456], [0.918, 10.482, 6.254], [5.293, 10.36, 7.984], [8.407, 6.592, 5.915], [3.147, 2.494, 5.823], [3.553, 7.604, 17.235], [6.572, 8.057, 10.957], [2.041, 4.934, 5.793], [6.105, 4.55, 7.706], [6.341, 0.931, 7.332], [5.047, 10.38, 9.583], [0.314, 2.493, 8.066], [7.405, 8.448, 7.912], [1.596, 9.889, 10.141], [0.814, 1.424, 6.976], [8.409, 8.034, 5.084], [5.873, 8.886, 7.523], [4.74, 5.239, 9.885], [0.693, 5.272, 6.66], [5.077, 10.476, 11.197], [5.427, 1.527, 11.671], [3.574, 0.929, 5.868], [9.287, 2.164, 8.46], [5.396, 2.8, 9.487], [3.861, 0.274, 7.344], [3.608, 10.157, 11.827], [2.281, 0.068, 5.356], [0.491, 9.333, 9.055], [0.386, 8.176, 13.776], [10.476, 1.852, 12.368], [4.051, 7.014, 14.729], [1.218, 6.517, 9.446], [8.972, 1.114, 9.7], [4.167, 8.22, 15.795], [1.994, 10.103, 11.687], [7.872, 6.982, 7.407], [10.147, 10.115, 5.305], [5.003, 0.852, 5.07], [6.269, 9.503, 11.758], [0.232, 7.81, 9.577], [0.218, 3.897, 7.325], [6.459, 2.395, 10.653], [1.45, 1.067, 12.235], [9.927, 5.966, 5.89], [1.153, 6.205, 7.888], [5.028, 7.593, 10.738], [7.592, 0.254, 5.079], [1.423, 9.096, 12.845], [3.555, 4.084, 7.833], [7.391, 1.246, 9.956], [9.354, 8.504, 13.492], [7.188, 3.552, 11.475], [1.327, 3.708, 10.665], [6.264, 4.364, 6.074], [3.998, 6.345, 10.793], [9.657, 10.206, 9.292], [0.699, 5.207, 10.281], [4.898, 4.13, 8.747], [9.529, 1.279, 11.217], [6.743, 2.852, 5.625], [3.355, 4.049, 6.208], [2.814, 3.506, 11.101], [0.94, 9.397, 7.458], [4.732, 4.597, 5.519], [8.635, 9.6, 5.607], [7.362, 8.389, 9.549], [4.626, 9.56, 22.115], [9.326, 7.74, 20.353], [7.669, 0.626, 16.401], [4.21, 4.412, 20.104], [0.154, 6.166, 19.773], [7.395, 0.813, 23.875], [2.097, 9.558, 21.909], [0.855, 2.56, 23.497], [7.395, 7.816, 23.886], [8.104, 7.363, 16.187], [7.394, 4.309, 23.881], [4.952, 4.314, 23.923], [2.332, 1.28, 18.29], [4.951, 7.808, 23.926], [4.63, 2.562, 22.11], [9.722, 4.393, 20.253], [8.962, 0.77, 20.307], [1.639, 5.926, 15.923], [4.264, 2.106, 18.053], [1.368, 3.044, 18.846], [6.1, 2.561, 23.504], [9.873, 9.559, 22.118], [4.513, 3.038, 16.105], [3.2, 9.899, 18.315], [4.999, 2.59, 19.852], [4.953, 0.812, 23.926], [7.346, 6.069, 21.926], [6.098, 9.56, 23.507], [5.737, 8.534, 15.824], [2.346, 2.519, 16.501], [7.774, 0.665, 18.414], [0.85, 6.061, 23.5], [10.182, 2.466, 19.776], [2.583, 5.679, 14.114], [9.052, 9.537, 18.357], [3.512, 7.81, 22.395], [6.094, 6.061, 23.507], [9.706, 6.242, 18.085], [10.028, 1.717, 13.892], [8.759, 7.812, 22.408], [4.114, 1.812, 14.525], [7.344, 9.562, 21.922], [4.012, 6.018, 18.784], [4.629, 6.062, 22.107], [10.207, 4.314, 23.928], [4.56, 4.469, 14.546], [2.148, 7.814, 23.873], [3.893, 0.907, 20.306], [9.875, 6.064, 22.114], [1.782, 8.777, 17.137], [4.527, 9.53, 19.706], [0.97, 0.731, 19.748], [3.515, 4.312, 22.392], [6.728, 2.148, 19.244], [3.762, 4.684, 17.173], [2.102, 2.563, 21.909], [5.866, 6.21, 18.062], [2.148, 4.307, 23.866], [1.669, 4.347, 17.23], [3.517, 0.811, 22.392], [8.763, 4.312, 22.406], [10.208, 0.812, 23.926], [9.877, 2.564, 22.114], [0.853, 9.558, 23.499], [9.203, 2.15, 18.098], [8.765, 0.812, 22.404], [2.148, 0.808, 23.863], [0.714, 6.585, 13.501], [10.293, 9.578, 19.899], [2.099, 6.067, 21.913], [10.206, 7.809, 23.93], [7.35, 2.566, 21.92], [6.3, 9.648, 18.908], [1.971, 0.994, 14.818], [7.775, 9.282, 15.018], [8.427, 5.089, 14.491], [0.202, 3.399, 11.859], [10.329, 4.131, 16.431], [1.894, 5.674, 18.847], [3.985, 3.261, 12.849], [3.98, 7.683, 20.145], [9.915, 6.165, 15.835], [2.182, 3.78, 13.85], [8.642, 2.778, 15.798], [1.0, 8.268, 18.941], [7.685, 7.532, 18.547], [3.118, 9.427, 15.537], [1.206, 0.205, 16.966], [8.739, 5.269, 12.264], [6.183, 5.847, 15.607], [6.434, 3.533, 16.25], [3.627, 5.799, 12.261]]}, "structure_after_r2SCAN": {"cell_angstrom": [10.5, 10.5, 29.0], "elements": "O O O O Si O O Si Si Si O O Si O O O O Si Si O O O O O Si Si O Si O O O O O Si Si Si O Si Si Si Si O O O O O O Si O O O O O O O O O O Si Si Si O O Si O O Si O O O Si O O O O O Hf O O Hf O O O O Hf O O O O O O O Hf O Hf O Hf O O Hf O O Hf Hf Hf Hf O Hf Hf O O Hf O O Hf O O O O O O Hf Hf O Hf O O O O O Hf Hf Hf O O Hf O Hf O O Hf O O O O La La O O O O Lu O Lu O La O La O O La La O O", "tags": "10110100000110001001000101100101011111111000110110010101111011101001000121111222212212211111221112221112111221121212212121112112121222221221122211111111111111111111", "positions_angstrom": [[2.78, 6.968, 9.811], [8.428, 9.501, 7.216], [1.14, 2.674, 9.428], [0.781, 8.676, 15.042], [6.46, 1.243, 5.74], [7.353, 7.005, 11.799], [7.334, 5.438, 5.456], [0.918, 10.482, 6.254], [5.293, 10.36, 7.984], [8.407, 6.592, 5.915], [3.147, 2.494, 5.823], [4.217, 7.812, 16.86], [6.635, 8.121, 10.925], [2.041, 4.934, 5.793], [6.105, 4.55, 7.706], [6.341, 0.931, 7.332], [5.104, 10.431, 9.57], [0.314, 2.493, 8.066], [7.405, 8.448, 7.912], [1.805, 9.965, 9.933], [0.814, 1.424, 6.976], [8.409, 8.034, 5.084], [5.873, 8.886, 7.523], [4.827, 5.281, 9.846], [0.693, 5.272, 6.66], [5.244, 10.579, 11.17], [5.645, 1.612, 11.625], [3.574, 0.929, 5.868], [9.287, 2.164, 8.46], [5.415, 2.802, 9.462], [3.861, 0.274, 7.344], [3.761, 10.344, 11.778], [2.281, 0.068, 5.356], [0.574, 9.358, 9.049], [0.659, 8.218, 13.451], [10.586, 1.844, 12.284], [4.605, 7.201, 14.374], [1.291, 6.56, 9.424], [9.013, 1.108, 9.69], [4.745, 8.446, 15.398], [2.188, 10.188, 11.476], [7.872, 6.982, 7.407], [10.147, 10.115, 5.305], [5.003, 0.852, 5.07], [6.391, 9.562, 11.715], [0.316, 7.849, 9.618], [0.218, 3.897, 7.325], [6.6, 2.453, 10.534], [1.538, 1.089, 12.032], [9.927, 5.966, 5.89], [1.153, 6.205, 7.888], [5.101, 7.727, 10.561], [7.592, 0.254, 5.079], [1.678, 9.059, 12.492], [3.555, 4.084, 7.833], [7.43, 1.214, 9.867], [9.618, 8.351, 13.056], [7.357, 3.652, 11.238], [1.417, 3.746, 10.64], [6.264, 4.364, 6.074], [4.095, 6.479, 10.633], [9.75, 10.222, 9.327], [0.792, 5.266, 10.299], [4.898, 4.13, 8.747], [9.516, 1.347, 11.213], [6.743, 2.852, 5.625], [3.355, 4.049, 6.208], [2.926, 3.579, 10.988], [0.94, 9.397, 7.458], [4.732, 4.597, 5.519], [8.635, 9.6, 5.607], [7.462, 8.432, 9.535], [5.35, 9.741, 21.716], [9.957, 7.929, 19.969], [8.127, 0.877, 16.134], [4.821, 4.614, 19.701], [0.751, 6.339, 19.428], [8.119, 0.995, 23.475], [2.821, 9.74, 21.51], [1.579, 2.742, 23.098], [8.119, 7.997, 23.487], [8.574, 7.496, 15.948], [8.119, 4.49, 23.482], [5.676, 4.496, 23.524], [2.882, 1.394, 17.912], [5.675, 7.99, 23.527], [5.354, 2.744, 21.711], [10.314, 4.56, 19.885], [9.58, 0.926, 19.914], [2.093, 6.458, 15.847], [4.81, 2.292, 17.654], [1.946, 3.226, 18.482], [6.824, 2.742, 23.104], [10.597, 9.741, 21.718], [4.972, 3.222, 15.739], [3.766, 10.04, 17.88], [5.557, 2.776, 19.434], [5.677, 0.994, 23.527], [8.07, 6.25, 21.526], [6.822, 9.741, 23.108], [6.286, 8.839, 15.369], [2.831, 2.636, 16.198], [8.328, 0.824, 18.113], [1.574, 6.242, 23.1], [10.775, 2.641, 19.404], [3.025, 5.917, 14.009], [9.6, 9.68, 17.946], [4.236, 7.992, 21.995], [6.818, 6.243, 23.108], [10.244, 6.354, 17.776], [10.226, 1.608, 13.814], [9.483, 7.994, 22.009], [4.52, 1.993, 14.186], [8.069, 9.743, 21.522], [4.565, 6.208, 18.403], [5.353, 6.244, 21.708], [10.931, 4.496, 23.529], [5.078, 4.663, 14.16], [2.872, 7.995, 23.474], [4.498, 1.072, 19.893], [10.599, 6.245, 21.714], [2.302, 8.776, 16.693], [5.081, 9.704, 19.27], [1.562, 0.901, 19.388], [4.239, 4.493, 21.992], [7.299, 2.329, 18.908], [4.216, 4.91, 16.703], [2.826, 2.744, 21.51], [6.421, 6.317, 17.707], [2.872, 4.489, 23.467], [2.171, 4.523, 16.896], [4.241, 0.992, 21.993], [9.487, 4.494, 22.007], [10.932, 0.993, 23.527], [10.602, 2.746, 21.715], [1.577, 9.74, 23.099], [9.772, 2.329, 17.748], [9.489, 0.993, 22.004], [2.872, 0.99, 23.463], [1.089, 6.638, 13.381], [10.886, 9.743, 19.452], [2.823, 6.248, 21.514], [10.93, 7.99, 23.531], [8.074, 2.748, 21.52], [6.876, 9.803, 18.535], [2.406, 1.11, 14.543], [8.433, 9.502, 14.837], [8.823, 5.23, 14.211], [0.348, 3.411, 11.866], [10.917, 4.328, 15.982], [2.469, 5.817, 18.52], [4.318, 3.484, 12.602], [4.609, 7.844, 19.744], [10.368, 6.337, 15.541], [2.601, 4.024, 13.858], [9.076, 2.994, 15.558], [1.602, 8.403, 18.546], [8.216, 7.642, 18.276], [3.563, 9.521, 15.109], [1.728, 0.257, 16.633], [8.979, 5.487, 12.039], [6.674, 6.041, 15.258], [6.874, 3.72, 15.92], [3.708, 5.963, 12.085]]}, "run_times": ["melt and quench of 2 cells with the learned potential PET-MAD, 64 runs (164 atoms): 2,238 to 6,788 s each on 4 vCPUs (AMD EPYC, Intel Xeon).", "r²SCAN relaxation, 128 runs (164 atoms): 142 to 1,430 s each on 16 vCPUs (AMD EPYC, Intel Xeon).", "HSE06 single point, 4 runs (164 atoms): 454 to 847 s each on 16 vCPUs (AMD EPYC, Intel Xeon)."]}